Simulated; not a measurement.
{"property": "formation energy and charge levels of a defect in a 2D semiconductor or insulator", "host": "monolayer WSe₂ (2H) under 4% biaxial tension", "formula": "WSe2", "defect": "an interstitial of C inside the layer", "symbol": "C_i", "series": ["Interstitials in monolayer WSe₂ under 4% biaxial tension, with what is put in changing", "C_i in monolayer WSe₂, with the biaxial strain changing"], "method": "Plane-wave PAW DFT in our DFT code, on a free-standing monolayer that repeats only in its plane, with no symmetry and no vibrations. r²SCAN+rVV10 made 81 rough relaxations in a cell of 48 sites at one k-point, from different sites, remade bonds, random moves and net spins, and from the lowest neutral shapes among 120 relaxations in a learned potential. The search had no starts from the learned potential PET-MAD. In 3,051 other cases its starts gave a neutral form over 0.1 eV (4% of a typical gap) below the other first starts' in 1.0%, and such a form of another defect in 2.4%. That test covered only neutral states. r²SCAN+rVV10 relaxed the lowest few at each charge in the main cell of 108 sites at Γ, and HSE06, which has no dispersion here, relaxed the lowest few of those, and each charge's shape at the next. r²SCAN+rVV10 also tried HSE06's lowest. rev-vdW-DF2 relaxed only r²SCAN+rVV10's lowest, or failing that HSE06's. Each of these three functionals has its own lattice, which is strained and held. Forces were brought under 0.025 eV/Å. The charges from −2 to +2 were tried. The screened hybrid is a single point on HSE06's structure. It is r²SCAN with a share of exact exchange that follows the sheet's calculated screening, from 6% at short range to 100% at long range. Spin–orbit coupling is only in the values that name it, which are single points with any moment along the normal. Each listed charge's lowest state in the main cell was tested by our DFT code's search for lower electronic states. A charged cell is corrected to a lone defect by our own form of the dielectric-slab correction (after Komsa and others, Phys. Rev. X 4, 031044), with r²SCAN+rVV10's static polarisabilities and the far atoms' potentials.", "lab_check_and_known_error": "This kind missed its lab check for levels, sites and ionisation energies, and passed it for the type of doping. The levels were measured by tunnelling in Mo and W dichalcogenides on substrates, while these sheets are free, and are themselves uncertain by 0.1 to 0.35 eV. With spin–orbit shifts added, HSE06's one-electron levels missed 21 measured depths by 0.30 eV on average (14% of the gap, against a mark of 10%), mostly by being shallower, and ordered 87% of clearly different pairs rightly. Its charge transition levels missed 12 by 0.29 eV (15%), the screened hybrid's by 0.27 (14%), and both ordered only 55% rightly. HSE06 had the measured type of doping in 24 of 26 cases, and the site, shape or spin in 10 of 14, some of them measured on thicker crystals, and two hosts' ionisation energies missed by 3% on average. Before doubtful measurements were set aside those were 25 of 29, 10 of 15 and, for three hosts, 6%. No formation energy was checked against a measurement. In r²SCAN+rVV10, and mostly in Mo and W dichalcogenides, a cell about twice as large moved formation energies and levels by 0.02 eV on average (under 1% of the mean energy or gap), though a shallow carrier's can move by 0.2. In that functional VASP repeated 49 formation energies to 0.02 eV on average (0.7% of their mean size), and 99 levels to under 0.01 eV (0.3% of the gap). In 59 cases from across this kind, a search with three times the starts found an HSE06 state that was over 0.1 eV lower (4% of a typical gap) at 10 of 195 charges, by up to 0.85 eV, though at none in a Mo or W dichalcogenide.", "definitions": "A defect counts as named while its guests stay near their sites and no other atom leaves its own by most of a bond. Other defects of the same atoms, such as swaps, weren't searched in full. Charge transition levels are thermodynamic, between the lowest shapes and spins found at each charge, and include the weakly screened energy of charging a sheet in vacuum. Of the band gaps, only the screened hybrid's and G₀W₀'s have that energy too, so a level just beyond another method's edge (a negative depth) can be inside a free sheet's gap. The screened hybrid's depths can be a few tenths of an eV too large, as its gap is mostly wider than G₀W₀'s and lacks spin–orbit coupling. A substrate or a dielectric would narrow the gap, and make donors and acceptors shallower. A carrier spreads over the cell if its mean weight on the outer half of the atoms is over 60% of that on all. A charge that is only such a carrier isn't counted, and a method that doesn't hold a charge has no value for its levels. A defect that is positive at mid-gap acts as a donor, and one that is negative as an acceptor, while a neutral one may still be a deep trap. There two charges are given where a level lies within 0.1 eV, and a neutral defect's spread carrier counts as given up. The screening length is 2π times the in-plane polarisability. One-electron levels are Kohn–Sham eigenvalues above that method's valence band, aligned by the far atoms with no charge correction. They're among the ten bands on either side of the last filled one, less those that spread over the cell. Without spin or spin–orbit coupling each holds two electrons. HSE06's solid reservoirs have r²SCAN+rVV10's cells, which are scaled to its own minimum unless they hold layers, chains or molecules. In a limit that is rich in one of the host's elements, the monolayer sets the other's, and no further compound is considered. A method in which the monolayer is unstable against its elements has no such limits. Heights count from the bent sheet, and nearest atoms are in Å from the defect's middle, with z along the normal. Moments are Hirshfeld's. A small v is a vacancy.", "notes": ["In r²SCAN+rVV10 the level to the charge -1 lies well inside the conduction band, and isn't listed.", "In r²SCAN+rVV10 the level to the charge -2 lies well inside the conduction band, and isn't listed.", "In the screened hybrid the charge +1 is stable over less than 0.15 eV, which is within the method's error."], "host_values": {"lattice_constants_Å": {"HSE06": [3.419], "r²SCAN+rVV10": [3.431], "rev-vdW-DF2": [3.437]}, "bonds_in_HSE06_Å": {"W–Se": [2.55]}, "band_gap_eV": {"HSE06": 1.49, "screened hybrid": 1.95, "r²SCAN+rVV10": 1.12, "rev-vdW-DF2": 1.09, "r²SCAN+rVV10 with spin–orbit coupling": 0.96}, "valence_band_from_the_vacuum_eV": {"HSE06": -5.59, "screened hybrid": -5.85, "r²SCAN+rVV10": -5.4, "rev-vdW-DF2": -5.42, "r²SCAN+rVV10 with spin–orbit coupling": -5.26}, "static_screening_length_in_r²SCAN+rVV10_Å": 47.7, "formation_energy_eV_per_formula_unit": {"HSE06": -1.8, "r²SCAN+rVV10": -1.48, "rev-vdW-DF2": -1.35}}, "formation_energy_when_neutral_eV": {"from graphite": {"HSE06": 3.18, "r²SCAN+rVV10": 3.1, "rev-vdW-DF2": 2.89}}, "energy_released_as_the_free_neutral_atom_joins_the_sheet_eV": {"HSE06": 4.51, "r²SCAN+rVV10": 4.61, "rev-vdW-DF2": 4.93}, "charge_with_the_Fermi_level_at_mid_gap": {"HSE06": "0", "screened hybrid": "0", "r²SCAN+rVV10": "0", "rev-vdW-DF2": "0"}, "charges_stable_within_the_gap": {"HSE06": [0], "screened hybrid": [1, 0]}, "charge_transition_levels": [{"transition": "(+2/+1)", "from_the_vacuum_eV": {"HSE06": -6.04, "screened hybrid": -6.08, "r²SCAN+rVV10": -6.1, "rev-vdW-DF2": -6.17, "r²SCAN+rVV10 with spin–orbit coupling": -6.08}, "above_the_valence_band_eV": {"HSE06": -0.44, "screened hybrid": -0.23, "r²SCAN+rVV10": -0.69, "rev-vdW-DF2": -0.75, "r²SCAN+rVV10 with spin–orbit coupling": -0.82}, "below_the_conduction_band_eV": {"HSE06": 1.93, "screened hybrid": 2.18, "r²SCAN+rVV10": 1.81, "rev-vdW-DF2": 1.84, "r²SCAN+rVV10 with spin–orbit coupling": 1.78}}, {"transition": "(+1/0)", "from_the_vacuum_eV": {"HSE06": -5.77, "screened hybrid": -5.75, "r²SCAN+rVV10": -5.74, "rev-vdW-DF2": -5.73, "r²SCAN+rVV10 with spin–orbit coupling": -5.7}, "above_the_valence_band_eV": {"HSE06": -0.17, "screened hybrid": 0.09, "r²SCAN+rVV10": -0.33, "rev-vdW-DF2": -0.31, "r²SCAN+rVV10 with spin–orbit coupling": -0.44}, "below_the_conduction_band_eV": {"HSE06": 1.66, "screened hybrid": 1.86, "r²SCAN+rVV10": 1.45, "rev-vdW-DF2": 1.4, "r²SCAN+rVV10 with spin–orbit coupling": 1.4}}], "agreement_of_the_methods": "HSE06, r²SCAN+rVV10 and rev-vdW-DF2 agree on the sign of the formation energy from the elements, and span 0.29 eV, or 9% of the largest. HSE06, screened hybrid, r²SCAN+rVV10 and rev-vdW-DF2 agree on its charge at mid-gap. From the vacuum, the 4 functionals' (+2/+1) levels span 0.13 eV, or 9% of HSE06's gap. From the vacuum, the 4 functionals' (+1/0) levels span 0.04 eV, or 3% of HSE06's gap.", "states": [{"charge": 2, "method": "HSE06", "net_spin_μB": 0, "structure": "One C lies in the sheet's middle plane, in a hollow, with 3 W at 1.99 (×2) and 2.61 Å and 2 Se at 2.09 Å.", "Bader_charges_e": ["C -0.95"], "one_electron_levels_in_the_gap_eV": {"HSE06": ["1.01: empty, 69% on W, 24% on Se, 8% on C"], "r²SCAN+rVV10 with spin–orbit coupling": ["0.46 (×2): empty"]}, "charge_correction_eV": 2.78, "nearest_atoms": ["C 0.00 0.00 0.00", "W -0.64 1.88 0.00", "W 1.31 -1.49 0.00", "Se 1.18 0.68 -1.59", "Se 1.18 0.68 1.59", "W -2.26 -1.30 0.00", "Se -0.54 -2.38 1.63", "Se -0.54 -2.38 -1.63", "Se -2.33 0.72 1.63", "Se -2.33 0.72 -1.63", "W 2.92 1.68 0.00"]}, {"charge": 1, "method": "HSE06", "net_spin_μB": 1, "structure": "One C lies in the sheet's middle plane, in a hollow, with 3 W at 2.05 (×2) and 2.29 Å and 2 Se at 2.30 Å.", "largest_moments_μB": ["W 0.24", "W 0.19", "W 0.19", "C 0.12"], "Bader_charges_e": ["C -0.87"], "one_electron_levels_in_the_gap_eV": {"HSE06": ["0.72: down, empty, 55% on W, 31% on Se, 14% on C"], "r²SCAN+rVV10 with spin–orbit coupling": ["0.15: empty"]}, "charge_correction_eV": 0.7, "nearest_atoms": ["C 0.00 0.00 0.00", "W -0.31 2.02 0.00", "W 1.60 -1.28 0.00", "W -1.99 -1.15 0.00", "Se 1.42 0.82 1.61", "Se 1.42 0.82 -1.60", "Se -2.04 0.90 1.62", "Se -2.04 0.90 -1.62", "Se -0.24 -2.22 1.62", "Se -0.24 -2.22 -1.62", "W 3.13 1.81 0.00"]}, {"charge": 0, "method": "HSE06", "net_spin_μB": 0, "structure": "One C lies in the sheet's middle plane, in a hollow, with 3 W at 2.11 Å.", "Bader_charges_e": ["C -0.84"], "one_electron_levels_in_the_gap_eV": {"HSE06": [], "r²SCAN+rVV10 with spin–orbit coupling": []}, "nearest_atoms": ["C 0.00 0.00 0.00", "W 0.00 2.11 0.00", "W 1.83 -1.05 0.00", "W -1.83 -1.05 0.00", "Se 1.76 1.02 1.61", "Se 1.76 1.02 -1.61", "Se 0.00 -2.04 1.61", "Se 0.00 -2.04 -1.61", "Se -1.76 1.02 1.61", "Se -1.76 1.02 -1.61"]}], "lowest_neutral_shapes_of_the_search": [{"method": "r²SCAN+rVV10, roughly, in the small cell", "above_the_lowest_eV": 0.0, "net_spin_μB": 0, "structure": "One C lies in the sheet's middle plane, in a hollow, with 3 W at 2.11 Å."}, {"method": "r²SCAN+rVV10, roughly, in the small cell", "above_the_lowest_eV": 1.21, "net_spin_μB": 0, "structure": "One C lies 0.46 Å from the sheet's middle plane, in a hollow, with 2 Se at 1.97 and 2.20 Å and 2 W at 2.01 and 2.03 Å. Of the host's atoms, these have drawn apart: Se–W from 2.56 to 3.51 Å."}], "run_times": ["r²SCAN+rVV10 single point in our DFT code (48 atoms): 34 s on 4 vCPUs (Intel Xeon).", "r²SCAN+rVV10 rough relaxations of the search, up to eight in turn, in our DFT code, 17 runs (49 atoms): 122 to 2,057 s each on 4 vCPUs (AMD EPYC 9755, AMD EPYC 9845).", "relaxations with a learned potential, and not DFT (49 atoms): 7 s on one shared H100.", "r²SCAN+rVV10 single point in our DFT code, 5 runs (108 to 109 atoms): 76 to 189 s each on 16 vCPUs (AMD EPYC 9755, Intel Xeon, Intel Xeon 6975P-C).", "r²SCAN+rVV10 relaxation in our DFT code, 17 runs (109 atoms): 91 to 625 s each on 16 vCPUs (AMD EPYC 9755, Intel Xeon 6975P-C).", "HSE06 single point in our DFT code (108 atoms): 291 s on 16 vCPUs (AMD EPYC 9755).", "HSE06 relaxation in our DFT code, 8 runs (109 atoms): 14 to 28 s each on one H100.", "HSE06 search for a lower electronic state in our DFT code, 3 runs (109 atoms): 52 to 53 s each on one H100.", "r²SCAN+rVV10 search for a lower electronic state in our DFT code, 3 runs (109 atoms): 635 to 775 s each on 16 vCPUs (AMD EPYC 9755, Intel Xeon 6975P-C).", "screened hybrid single point in our DFT code (108 atoms): 25 s on one H100.", "screened hybrid single point with a search for a lower electronic state in our DFT code, 3 runs (109 atoms): 47 to 116 s each on one H100.", "rev-vdW-DF2 single point in our DFT code (108 atoms): 64 s on 16 vCPUs (Intel Xeon).", "rev-vdW-DF2 relaxation with a search for a lower electronic state in our DFT code, 3 runs (109 atoms): 112 to 452 s each on 16 vCPUs (AMD EPYC 9755).", "r²SCAN+rVV10 spin–orbit single point in our DFT code (108 atoms): 15 s on one H100.", "r²SCAN+rVV10 spin–orbit single point with a search for a lower electronic state in our DFT code, 3 runs (109 atoms): 23 to 59 s each on one H100."]}